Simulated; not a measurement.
{"formula": "Ti2MoIn", "space_group": "P4/mmm", "property": "plasma frequency and Fermi velocity", "method": {"name": "r²SCAN", "program": "The DFT code and BoltzTraP2 26.3.1", "known_error": "In our tests on 28 metals, its plasma frequencies missed the measured ones by 13% in the median and were mostly too high, most of all in the magnets Fe and FeSn, at 1.7 and 2.6 times the measured."}, "notes": ["BoltzTraP2 interpolated the bands from 256 irreducible k-points. The sums over the Fermi surface are at 300 K, without spin–orbit coupling. The plasma frequency is Drude's, unscreened. All electrons are taken to have one mean free path λ, which isn't calculated. Correlations that make electrons heavier are left out."], "structure": {"cell": {"a": 3.294, "c": 6.409}, "sites": [["Ti", "2g", 0, 0, 0.2189], ["Mo", "1c", 0.5, 0.5, 0], ["In", "1d", 0.5, 0.5, 0.5]], "relaxed_in": "r²SCAN", "starting_structure": "a calculated one from the Open Quantum Materials Database"}, "values": {"plasma_frequency_eV": 3.73, "rms_fermi_velocity_1e5_m_per_s": 3.75, "resistivity_times_mean_free_path_1e-16_ohm_m2": 14.6, "lowest_plasma_frequency_eV": 3.49, "highest_plasma_frequency_eV": 3.85, "resistivity_times_mean_free_path_along_best_axis_1e-16_ohm_m2": 14.3, "resistivity_times_mean_free_path_along_worst_axis_1e-16_ohm_m2": 14.8}, "ground_state": {"method": "r²SCAN", "program": "dft", "energy_above_hull_meV_per_atom": 0, "magnetic_order": "none"}, "notes_on_the_results": {"notes": ["The plasma frequency is 3.85 eV in the ab plane and 3.49 along c, with a root mean square of 3.73. On their own k-mesh, these sums have 0.66 states per eV and atom at the Fermi level.", "The resistivity times λ is 14.8 × 10⁻¹⁶ Ω m² in the ab plane and 14.3 along c, with a harmonic mean of 14.6."]}, "run_times": {"this_property": ["r²SCAN single point with band energies, 3 runs (4 atoms, 600 k-points): from 11 s (bands at 108 k-points) to 20 s (bands at 320 k-points) on 4 vCPUs (AMD EPYC), summing to 44 s.", "BoltzTraP2, band interpolation and Boltzmann transport, 2 runs (4 atoms, 5 bands): 4 s (108 irreducible k-points) and 4 s (256 irreducible k-points) on 4 vCPUs (Intel Xeon).", "Together these used 3.5 vCPU-minutes."]}}